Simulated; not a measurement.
{"formula": "Y2ZrPt2", "space_group": "P4/mbm", "property": "optical response and colour of a metal", "method": {"name": "r²SCAN", "program": "dft", "known_error": "In our tests on 21 metals, its reflectance near 633 nm missed the measured one by 4 percentage points in the median, but by 19 to 28 in copper, TiN and AuAl₂, and in an earlier test by 38 in VN."}, "notes": ["The spectrum is that of independent particles, without local fields or spin–orbit coupling. The free electrons' damping isn't calculated, but taken as 0.1 eV. The transitions between bands are smeared by 0.1 eV, and their lifetimes, which would smooth peaks and dips, are left out.", "A reflectance is a flat surface's at normal incidence, and the colour is that of its mirror reflection in daylight. They and ε are means over polarisations. The film is free-standing and has that mean ε, and the sunlight is AM1.5G. The sphere is far smaller than the wavelength, and a value for a range is a mean over photon energy.", "The lowest plasmon is taken as the first energy at which ε₁ rises through zero with an ε₂ under 2, or under 5 if that zero is sharp. The strongest peak of energy loss can lie far higher. Over 8 eV ε₁ often grazes zero, so the plasmon can be many eV wide, and another zero could have counted. Its energy hasn't been tested against measurement."], "structure": {"cell": {"a": 7.07, "c": 4.535}, "sites": [["Y", "4g", 0.1696, 0.6696, 0], ["Zr", "2b", 0, 0, 0.5], ["Pt", "4h", 0.3606, 0.8606, 0.5]], "relaxed_in": "r²SCAN", "starting_structure": "a calculated one from the Alexandria database"}, "values": {"unscreened_plasma_energy_of_free_electrons_eV": 3.17, "least_unscreened_plasma_energy_over_polarisations_eV": 2.7, "polarisation_of_plasmon_and_onset": "across c", "lowest_plasmon_eV": 12.13, "interband_onset_eV": null, "reflectance_percent": {"450 nm": 50, "550 nm": 54, "633 nm": 56, "650 nm": 56}, "permittivity_at_633_nm": {"ε1": -0.69, "ε2": 21}, "interband_ε2": {"0.5 eV": 53, "0.75 eV": 37, "1 eV": 40, "1.25 eV": 27, "1.5 eV": 23, "2 eV": 20, "3 eV": 11, "5 eV": 9.5}, "plasmonic_quality_−ε1/ε2_at_633_nm": 0.03, "colour_CIELAB": {"L*": 78, "a*": -1, "b*": 5, "C*": 5}, "sunlight_absorbed_by_an_opaque_piece_percent": 43, "daylight_through_a_10_nm_film_percent": 24, "width_of_hyperbolic_range_eV": 0.0, "absorption_of_a_small_sphere_in_water_um2_per_um3": {"400 to 700 nm": 19, "700 to 1350 nm": 5.5}, "mean_interband_ε2_from_800_to_2500_nm": 33}, "ground_state": {"method": "r²SCAN", "program": "dft", "energy_above_hull_meV_per_atom": 99, "magnetic_order": "none"}, "notes_on_the_results": {"notes": ["The free electrons' plasma energy is 3.17 eV (3.4 across c and 2.7 along c). The plasmon is given for light polarised across c, where the crystal conducts best. That polarisation's ε₁ first rises through zero at 0.64 eV, but with an ε₂ of 38 that is too damped to count as a plasmon. The lowest zero that is sharp, or has little loss, is the plasmon at 12.13 eV.", "For light polarised across c, the ε₂ of the transitions between bands is already over 1 at 0.3 eV, the lowest energy that is looked at, so no onset is given. A clear window, in which it stays under 1 just above the plasmon, is looked for only where the plasmon lies under 5 eV.", "At 633 nm, by axis, ε is 1.4 + 25i across c and −4.8 + 12i along c.", "Between 0.5 and 5 eV, a small sphere of it in water absorbs with its most prominent peak at 2.84 eV, where its cross-section for each volume is 29 μm² per μm³ and ε is −0.18 + 5.8i for the polarisation that absorbs most. By 5 eV that cross-section has risen further, to 53. The sphere's plasmon needs ε₁ near −3.5 and a small ε₂.", "From 3.05 eV to 5.11 eV, ε₁ is negative for one polarisation and positive for another, and that is the widest of several such stretches. But to count as hyperbolic it has to be larger in size than ε₂ in both, and no such range is 0.05 eV wide. Within that stretch it comes nearest at 3.40 eV, where ε is −3.3 + 12i across c and 3.7 + 6.7i along c."]}, "run_times": {"this_property": ["r²SCAN single point with independent-particle optics (10 atoms, 252 k-points, 63-point k-mesh for the optics, 186 bands, k·p interpolation between the k-points): 75 s on 4 vCPUs (AMD EPYC)."]}}